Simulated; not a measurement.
{"formula": "SrZnGa3", "space_group": "I-4m2", "property": "optical response and colour of a metal", "method": {"name": "r²SCAN", "program": "dft", "known_error": "In our tests on 21 metals, its reflectance near 633 nm missed the measured one by 4 percentage points in the median, but by 19 to 28 in copper, TiN and AuAl₂, and in an earlier test by 38 in VN."}, "notes": ["The spectrum is that of independent particles, without local fields or spin–orbit coupling. The free electrons' damping isn't calculated, but taken as 0.1 eV. The transitions between bands are smeared by 0.1 eV, and their lifetimes, which would smooth peaks and dips, are left out.", "A reflectance is a flat surface's at normal incidence, and the colour is that of its mirror reflection in daylight. They and ε are means over polarisations. The film is free-standing and has that mean ε, and the sunlight is AM1.5G. The sphere is far smaller than the wavelength, and a value for a range is a mean over photon energy.", "The lowest plasmon is taken as the first energy at which ε₁ rises through zero with an ε₂ under 2, or under 5 if that zero is sharp. The strongest peak of energy loss can lie far higher. Over 8 eV ε₁ often grazes zero, so the plasmon can be many eV wide, and another zero could have counted. Its energy hasn't been tested against measurement."], "structure": {"cell": {"a": 4.321, "c": 10.909}, "sites": [["Sr", "2a", 0, 0, 0], ["Zn", "2c", 0, 0.5, 0.25], ["Ga", "2d", 0, 0.5, 0.75], ["Ga", "4e", 0, 0, 0.3835]], "relaxed_in": "r²SCAN", "starting_structure": "a calculated one from the Alexandria database"}, "values": {"unscreened_plasma_energy_of_free_electrons_eV": 5.04, "least_unscreened_plasma_energy_over_polarisations_eV": 3.69, "polarisation_of_plasmon_and_onset": "across c", "lowest_plasmon_eV": 12.86, "interband_onset_eV": null, "reflectance_percent": {"450 nm": 60, "550 nm": 60, "633 nm": 55, "650 nm": 54}, "permittivity_at_633_nm": {"ε1": 10, "ε2": 28}, "interband_ε2": {"0.5 eV": 44, "0.75 eV": 24, "1 eV": 15, "1.25 eV": 18, "1.5 eV": 18, "2 eV": 29, "3 eV": 18, "5 eV": 5.3}, "colour_CIELAB": {"L*": 81, "a*": -2, "b*": 0, "C*": 2}, "sunlight_absorbed_by_an_opaque_piece_percent": 41, "daylight_through_a_10_nm_film_percent": 15, "width_of_hyperbolic_range_eV": 0.0, "absorption_of_a_small_sphere_in_water_um2_per_um3": {"400 to 700 nm": 11, "700 to 1350 nm": 6.4}, "mean_interband_ε2_from_800_to_2500_nm": 21}, "ground_state": {"method": "r²SCAN", "program": "dft", "energy_above_hull_meV_per_atom": 0, "magnetic_order": "none"}, "notes_on_the_results": {"notes": ["The free electrons' plasma energy is 5.04 eV (5.6 across c and 3.7 along c). The plasmon is given for light polarised across c, where the crystal conducts best. That polarisation's ε₁ first rises through zero at 1.45 eV, but with an ε₂ of 13 that is too damped to count as a plasmon. The lowest zero that is sharp, or has little loss, is the plasmon at 12.86 eV.", "Up to 8 eV, the mean ε₂ of the transitions between bands has a local peak of 31 at 2.1 eV. For light polarised across c, the ε₂ of the transitions between bands is already over 1 at 0.3 eV, the lowest energy that is looked at, so no onset is given. A clear window, in which it stays under 1 just above the plasmon, is looked for only where the plasmon lies under 5 eV.", "At 633 nm, depending on the polarisation, it reflects 54% across c and 58% along c, a contrast of 3 points by the unrounded values.", "Between 0.5 and 5 eV, a small sphere of it in water absorbs with its most prominent peak at 1.45 eV, where its cross-section for each volume is 8.9 μm² per μm³ and ε is 0.03 + 13i for the polarisation that absorbs most. By 5 eV that cross-section has risen further, to 84. The sphere's plasmon needs ε₁ near −3.5 and a small ε₂.", "From 0.84 eV to 1.44 eV, ε₁ is negative for one polarisation and positive for another, and that is the widest of several such stretches. But to count as hyperbolic it has to be larger in size than ε₂ in both, and no such range is 0.05 eV wide. Within that stretch it comes nearest at 1.04 eV, where ε is −19 + 15i across c and 17 + 21i along c."]}, "run_times": {"this_property": ["r²SCAN single point with independent-particle optics (5 atoms, 576 k-points, 35 empty bands, k·p interpolation between the k-points): 2.9 min on 4 vCPUs (AMD EPYC)."]}}